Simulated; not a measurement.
{"formula": "Li3SmBi2S6", "space_group": "C2/m", "property": "relaxed structure and formation energy", "method": {"name": "r²SCAN", "program": "Our DFT code, and our DFT code for spin–orbit coupling", "known_error": "On compounds of trivalent lanthanides with 4f in the core in our tests, it missed measured volumes by 1.5% and five formation enthalpies by 0.1 eV per atom on average. Its competing phases and elements may have used any of our builds. Put on one zero, their energies agreed within 0.13 meV per atom in nine of ten, but about one magnetic run in fifty ended in another state."}, "notes": ["A learned potential took the relaxation's first steps, and DFT finished it. No distortion of lower symmetry was looked for, except any that an order of spins or orbitals brings, so the crystal may be unstable against one.", "The values with spin–orbit coupling rest on a further run, with no atom moved. All the others leave it out. In our tests on four compounds of Pb, formation energies lay 0.12 eV per atom below measured enthalpies on average without the coupling, and 0.03 below with it.", "The hull is built from a list of measured and predicted phases of these elements, in the same method. Most of those were relaxed by a learned potential and then loosely by DFT, which in a few left the potential's cell as it was.", "A label such as Li1 counts that element's sites, in the structure's order.", "Our list of phases has no other structure of this formula, so none was compared.", "Sm is calculated as trivalent, with its 4f electrons held in the core, so their moment and levels are left out. Its PAW file is pslibrary's, regenerated with an added f projector that was set by agreement with VASP.", "Without spin–orbit coupling, the gap in r²SCAN of a compound of Pb, Bi or Po can be far wider than the real one, as it is in PbTe and Bi₂Te₃.", "With spin–orbit coupling a gap in r²SCAN is usually too narrow, so it needn't be nearer the real one than the gap without."], "structure": {"cell": {"a": 6.892, "b": 11.963, "c": 6.674, "beta": 109.94}, "sites": [["Li", "2a", 0, 0, 0], ["Li", "4g", 0, 0.3205, 0], ["Sm", "2d", 0, 0.5, 0.5], ["Bi", "4h", 0, 0.1654, 0.5], ["S", "4i", 0.2521, 0, 0.7577], ["S", "8j", 0.2485, 0.1658, 0.2414]], "relaxed_in": "r²SCAN", "before_relaxation": {"source": "a calculated one from the Alexandria database", "space_group": "C2/m", "cell": {"a": 6.91, "b": 12.002, "c": 6.688, "beta": 109.93}, "sites": [["Li", "2a", 0, 0, 0], ["Li", "4g", 0, 0.321, 0], ["Sm", "2d", 0, 0.5, 0.5], ["Bi", "4h", 0, 0.1655, 0.5], ["S", "4i", 0.2529, 0, 0.759], ["S", "8j", 0.2484, 0.1655, 0.2402]]}}, "values": {"formation_energy_eV_per_atom": -1.258, "energy_above_hull_meV_per_atom": 0, "band_gap_eV": 2.4, "gap_is_direct": false, "least_direct_gap_eV": 2.61, "density_g_per_cm3": 5.02, "volume_Å3_per_atom": 21.55, "magnetic_order_without_4f_moments": "none", "formation_energy_with_spin_orbit_eV_per_atom": -1.198, "band_gap_with_spin_orbit_eV": 1.73, "least_direct_gap_with_spin_orbit_eV": 2.05, "dimensions_of_bonding": 3, "is_polar": false, "nearest_neighbours_Å": {"Li–S": 2.66, "Bi–S": 2.8, "Sm–S": 2.81}, "neighbours": {"Li1": "6 S at 2.75 Å [LiS₆ octahedron]", "Li2": "6 S (2 at 2.66, 2 at 2.74 and 2 at 2.87 Å) [LiS₆ octahedron, angles 83 to 95°]", "Sm": "6 S at 2.81 Å [SmS₆ octahedron]", "Bi": "6 S (2 at 2.80, 2 at 2.82 and 2 at 2.83 Å) [BiS₆ octahedron]", "S1": "3 Li (1 at 2.75 and 2 at 2.87 Å), 2 Bi at 2.80 Å and 1 Sm at 2.81 Å", "S2": "3 Li (1 at 2.66, 1 at 2.74 and 1 at 2.75 Å), 1 Sm at 2.81 Å and 2 Bi at 2.82 and 2.83 Å"}, "shortest_distances_of_other_pairs_Å": {"Li–Bi": 3.82, "Li–Li": 3.83, "Li–Sm": 3.89, "Bi–Bi": 3.96, "Sm–Bi": 3.97}, "lowest_mixture_of_other_formulas": [{"formula": "LiBiS2", "space_group": "R-3m", "share_of_atoms": 0.667, "formation_energy_eV_per_atom": -0.849, "structure_is_from": "the Materials Project"}, {"formula": "LiSmS2", "space_group": "R-3m", "share_of_atoms": 0.333, "formation_energy_eV_per_atom": -2.074, "structure_is_from": "the Materials Project"}], "energy_above_that_mixture_meV_per_atom": -1}, "notes_on_the_results": {"notes": ["Through its 6 S, each Li shares edges with 6 Li, 2 Sm and 4 Bi, and corners with 2 Sm and 4 Bi. Through its 6 S, Sm shares edges with 6 Li and 6 Bi, and corners with 6 Li. Through its 6 S, Bi shares edges with 6 Li, 3 Sm and 3 Bi, and corners with 6 Li.", "The formation energy is relative to bcc Li, rhombohedral Sm (with weak antiferromagnetic 5d moments in r²SCAN; another order or stacking of that metal may lie slightly lower), rhombohedral Bi and orthorhombic S₈.", "Formation energies here have false steps from one lanthanide to the next. The energy above the hull mostly cancels these steps. These calculations overstate the lanthanides' contraction. In our r²SCAN tests against measured cells, insulators' volumes were typically 2% too large with Pr or Nd and 1 to 2% too small with Dy to Tm, against 0.5% too large with Y, La or Lu. Sm's empty 4f level may really lie below the conduction band, and narrow the gap.", "No moments survive from a start with parallel spins.", "The band gap is indirect, from the zone-boundary point k = (0, 1, 0) to a point near k = (0, 0, 0.17). The least direct gap lies at the zone-boundary point k = (0, 1, 0). Here k is in the reciprocal axes of the conventional cell.", "The earlier builds can't add it with PAW files that hold 4f electrons in the core. The two runs' gaps are 1.73 eV with the coupling and 2.40 eV without it, and the gap that is given adds that change to the ground state's own."]}, "run_times": {"relaxation_and_ground_state": ["The learned potential PET-OMat, first guess at the structure, which DFT may not use (12 atoms): 11 s on 4 vCPUs (AMD EPYC).", "Our DFT code, r²SCAN single point, 2 runs (12 atoms): 13 s (36 k-points, spin-polarised) and 18 s (180 k-points) on 4 vCPUs (Intel Xeon).", "Our DFT code, r²SCAN relaxation (12 atoms, 36 k-points, 6 steps): 18 s on 4 vCPUs (Intel Xeon).", "Our DFT code, r²SCAN single point with band energies (12 atoms, 36 k-points, bands at 69 k-points): 8 s on 16 vCPUs (Intel Xeon).", "Our DFT code, r²SCAN single point with band energies (12 atoms, 36 k-points, bands at 15 k-points): 12 s on 4 vCPUs (Intel Xeon).", "Our DFT code, r²SCAN single point with band energies (12 atoms, 3×3×3 k-mesh, bands at 9 k-points): 12 s on 4 vCPUs (Intel Xeon).", "Our DFT code, r²SCAN+SOC single point with band energies (12 atoms, 3×3×3 k-mesh, bands at 9 k-points, with a search for the band edges over many further k-points): 47 s on 4 vCPUs (Intel Xeon).", "Together these used 11 vCPU-minutes."]}}